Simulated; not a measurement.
{"formula": "Na4Sc3CrTe8", "space_group": "R-3m", "property": "refractive index and optical absorption", "method": {"name": "r²SCAN+rVV10 by independent particles, moved to HSE06's gap, without excitons, local fields, phonons or spin–orbit coupling", "program": "dft", "known_error": "In our test on PbTe, whose gap spin–orbit coupling nearly closes, this method falsely made it a solar cell of 28% efficiency."}, "notes": ["In a magnet one shift for all transitions is crude, and those within an ion's own shell, which colour many such crystals, are missing. If p, d or f levels of Te form a band edge, spin–orbit coupling mixes them, which can brighten a weak or forbidden transition, though not one that parity forbids, and can shrink the spread between polarisations.", "Spin–orbit coupling, which is left out, may change the gap and this spectrum.", "HSE06 can open a false gap in a magnetic chalcogenide, pnictide or intermetallic compound of V, Cr, Fe, Co or Ni that is really a metal, or make a real gap far too wide: in one of our tests three times the measured one.", "The onsets share the error of HSE06's gap. In our tests on 44 magnetic insulators of 3d metals, HSE06 missed the measured gap, mostly an edge of absorption, by 0.7 eV on average, and was usually too wide.", "The remaining notes are on the crystal's structure and ground state.", "The ground state's band edges weren't searched for again with spin–orbit coupling, so its gap with that may be too wide. The ground state's two gaps alone don't show whether spin–orbit coupling has inverted the bands.", "Without a U, the gap in r²SCAN+rVV10 of a compound with moments on an open d shell can be several times too narrow.", "With spin–orbit coupling a gap in r²SCAN+rVV10 is usually too narrow, unless the bands are inverted, so it needn't be nearer the real one than the gap without.", "r²SCAN+rVV10 can choose the wrong magnetic order, or give one to a crystal that really has none."], "caution": "Some of these results are doubtful; see the notes after them.", "structure": {"cell": {"a": 8.342, "c": 22.177}, "sites": [["Na", "3a", 0, 0, 0], ["Na", "9e", 0.5, 0, 0], ["Sc", "9d", 0.5, 0, 0.5], ["Cr", "3b", 0, 0, 0.5], ["Te", "6c", 0, 0, 0.2414], ["Te", "18h", 0.1609, 0.8391, 0.5723]], "relaxed_in": "r²SCAN+rVV10", "starting_structure": "a calculated one from the Alexandria database"}, "values": {"refractive_index_at_long_wavelengths": 2.95, "electronic_permittivity": 8.7, "refractive_index_at_589_nm": 3.39, "refractive_index_at_589_nm_by_polarisation": {"across c": 3.57, "along c": 3.02}, "birefringence_at_long_wavelengths": 0.387, "birefringence_at_589_nm": 0.62, "abbe_number": null, "onset_of_direct_absorption_at_1_per_μm_eV": 1.13, "onset_above_band_gap_eV": 0.39, "onset_of_direct_absorption_at_10_per_μm_eV": 1.97, "direct_absorption_at_589_nm_per_μm": 11, "efficiency_of_an_ideal_solar_cell_0.5_μm_thick_by_direct_absorption_percent": 18.5}, "ground_state": {"method": "r²SCAN+rVV10", "program": "dft", "energy_above_hull_meV_per_atom": 20, "magnetic_order": "antiferromagnetic"}, "notes_on_the_results": {"notes": ["Spin–orbit coupling takes much of r²SCAN+rVV10's gap, so this spectrum, which lacks it, may be far from the real one.", "Every transition is moved up by 0.36 eV, which makes the least direct gap 0.88 eV, as in HSE06. The band gap in HSE06 is 0.74 eV, and without phonons nothing is absorbed between the two. The calculated cell, of 32 atoms, is nearly 8 copies of a smaller one, whose bands it folds together, so the least direct gap here may be an indirect gap of that smaller cell.", "The transition across r²SCAN+rVV10's least direct gap is weak: its Kane energy 2|p|²/m is 0.08 eV, as a mean over polarisations (0.12 across c and 0.02 along c). That is summed over the 2 transitions within about 0.03 eV of the lowest. The first transition at that point whose mean Kane energy is 1 eV or more lies 1.00 eV higher.", "Some polarisation reaches 1 per μm at 1.02 eV, and at 1.57 eV all of them do, a spread of 0.55 eV. By axis, it is first reached at 1.07 eV across c and 1.53 eV along c.", "Up to 8 eV, the mean ε₂, smoothed by 0.1 eV, has peaks of 8.0 at 3.1 eV, 10 at 4.2 eV and 7.4 at 6.8 eV.", "Light of 589 nm lies above the direct gap, so the index there is the real part of a complex one, which we haven't tested and which can change fast with the wavelength. The mean index doesn't rise from 656 nm to 486, where it is 3.33 and 3.14, so it has no Abbe number.", "Sunlight (AM1.5G) offers 58.2 mA/cm² above the band gap of 0.74 eV, of which a film 500 nm thick on a mirror, with no reflection at its front, absorbs 44.1 by direct transitions. With only the radiative loss of a perfect absorber with that gap, a film's efficiency would be 18.5%.", "The order of its spins splits polarisations that the given structure makes alike, so the spread of the onsets is unsure, and the birefringence may owe something to that order."]}, "run_times": {"this_property": ["HSE06 single point with band energies, 2 runs (32 atoms, 8 k-points, bands at 6 k-points, spin-polarised): 2.9 min each on 32 vCPUs (Intel Xeon).", "PBEsol+U single point, 6 runs (32 atoms, 4 k-points, spin-polarised): 23 to 39 s each on 4 vCPUs (Intel Xeon), summing to 3.5 min.", "PBEsol+U search for the lowest filling of the orbitals (32 atoms, 4 k-points, spin-polarised, light settings): 2.0 min on 16 vCPUs (Intel Xeon).", "r²SCAN+rVV10 single point with independent-particle optics (32 atoms, 54 k-points, 409 bands, k·p interpolation between the k-points, spin-polarised): 8.3 min on 16 vCPUs (Intel Xeon).", "r²SCAN+rVV10 single point with independent-particle optics (32 atoms, 54 k-points, 1 k-point for the optics, 89 empty bands, spin-polarised): 60 s on 16 vCPUs (AMD EPYC).", "Together these used 6.4 vCPU-hours."]}}